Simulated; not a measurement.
{"formula": "PbNpOsO6", "space_group": "P-31c", "property": "Mössbauer parameters", "of": {"nucleus": "189Os"}, "method": {"name": "r²SCAN", "program": "dft", "known_error": "These runs use the DFT code's usual PAW data, as the ground state did."}, "notes": ["The parameters are for atoms at rest. Velocities are for the γ ray of 36.2 keV. They are calculated without the U, on the structure and in the magnetic order that r²SCAN+U gave. The coupling is eQVzz, for the ground level's tabulated quadrupole moment Q of +860 mb (Stone, IAEA, INDC(NDS)-0833, 2021).", "The hyperfine field rests on the calculated magnetic order, leaves out its orbital and dipolar parts, which can be as large, and isn't given as a value. It has hardly been tested at this nucleus, and may be several times off.", "The isomer shift is against a source of ¹⁸⁹Ir, from the density at the nucleus by a straight line that is fitted to the measured shifts of 5 sites. So few sites, none of them in an alloy, make the known error itself unsure, and three of them are complex ions, which we calculated in salts of our own choice. We haven't compared this nucleus's calculated couplings with measured ones.", "Spin–orbit coupling is left out, which can move the gradients at and beside Pb, Np and Os. In our tests it moved some heavy elements' by next to nothing, and Bi's in Bi₂Se₃ by over half.", "The gradients are those of the magnetic state, whose order, uneven filling of the orbitals or slight distortion can give a site a gradient or an asymmetry that the structure's symmetry forbids.", "The gradient at Os depends on how its open d shell is filled, which spin–orbit coupling, left out here, can change. In our tests on four salts of Fe with nearly degenerate d orbitals, the splittings were mostly 1.6 to 3 times too large.", "The remaining notes are on the crystal's structure and ground state.", "The ground state's moments on neptunium are the spins alone, without the orbital moments that spin–orbit coupling brings. The real moments on neptunium, and their order, may be quite different, or they may vanish.", "With spin–orbit coupling a gap in r²SCAN+U is usually too narrow, so it needn't be nearer the real one than the gap without.", "The magnetic orders were compared without spin–orbit coupling, which is strong on Os, and can change which is lowest.", "r²SCAN+U can choose the wrong magnetic order, or give one to a crystal that really has none."], "caution": "The crystal's structure or ground state is in some doubt; see the notes after the results.", "structure": {"cell": {"a": 5.503, "c": 10.52}, "sites": [["Pb", "2b", 0, 0, 0], ["Np", "2c", "1/3", "2/3", 0.25], ["Os", "2d", "2/3", "1/3", 0.25], ["O", "12i", 0.0263, 0.3801, 0.6468]], "relaxed_in": "r²SCAN+U (U = 1 eV on Np)", "starting_structure": "a calculated one from the Alexandria database"}, "values": {"sites": {"Os": {"isomer_shift_mm_per_s": 0.07, "quadrupole_coupling_mm_per_s": -3.04, "Vzz_1e21_V_per_m2": -4.27, "asymmetry": 0.33, "Vzz_axis": "at 77° to its shortest bond (to O)", "contact_hyperfine_field_T": null}}}, "ground_state": {"method": "r²SCAN+U", "program": "dft", "energy_above_hull_meV_per_atom": 104, "magnetic_order": "antiferromagnetic"}, "notes_on_the_results": {"notes": ["At Os the calculation gives a contact hyperfine field of size 87.6 T.", "By Löwdin's projections in the DFT code, Os's d orbitals hold 5.73 electrons, and dxy + dx²−y² − (dxz + dyz)/2 − dz² is −0.02, with z along the axis of Vzz. These counts move charge from anions to cations, so they compare only between sites with like neighbours, and to about 0.03 electron. A positive imbalance makes Vzz more positive, but uneven p orbitals, which aren't counted, often outweigh it.", "The remaining notes are on the crystal's structure and ground state.", "An order of the f orbitals strains the crystal by up to 0.7% and shifts atoms by up to 0.04 Å, which is averaged out in the structure that is given.", "The electrons with a U may settle in several states, and this is the lowest that a search found in this cell.", "The ground state's band edges weren't searched for again with spin–orbit coupling, so its gap with that may be too wide.", "The crystal has moments on Os, which has no U, and in our tests on such compounds the gap in r²SCAN+U was typically a third of HSE06's."]}, "run_times": {"this_property": ["r²SCAN single point with electric field gradients (36 atoms, 72 k-points, spin-polarised): 55 s on 16 vCPUs (Intel Xeon).", "r²SCAN single point, 3 runs (36 atoms, spin-polarised): from 87 s (20 k-points) to 2.8 min (72 k-points) on 16 vCPUs (Intel Xeon), summing to 6.8 min.", "Together these used 2.1 vCPU-hours."]}}